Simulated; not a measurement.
{"formula": "LaGdO2Br2", "space_group": "P4mm", "property": "electric field gradients and quadrupole couplings", "method": {"name": "r²SCAN+rVV10", "program": "dft", "known_error": "In our tests on 74 crystals, none a known magnet or with a U, 83 quadrupole couplings lay typically 10% from the measured ones, but small ones can be far off, and in four salts with nearly degenerate d orbitals Fe's Mössbauer splittings were mostly 1.6 to 3 times too large."}, "notes": ["The gradients are for atoms at rest. Vzz is the tensor's principal value of largest size. A coupling is the size of eQVzz/h, for the isotope's tabulated quadrupole moment Q (Stone, IAEA, INDC(NDS)-0833, 2021). A site's number counts its element's sites in the structure's order.", "Spin–orbit coupling is left out, which can move the gradients at and beside Gd. In our tests it moved some heavy elements' by next to nothing, and Bi's in Bi₂Se₃ by over half.", "The gradient at Gd is less sure than the known error says: in our tests on three metals, Gd's was 0.4 to 1.6 times the measured one.", "The gradients are those of the magnetic state, whose order, uneven filling of the orbitals or slight distortion can give a site a gradient or an asymmetry that the structure's symmetry forbids. Where it makes a site's atoms differ, the largest is given. An NQR line leaves out the hyperfine field of that order, which would split it.", "The remaining notes are on the crystal's structure and ground state.", "The gap in r²SCAN+rVV10 is typically 20 to 30% too narrow, by our tests.", "r²SCAN+rVV10 can choose the wrong magnetic order, or give one to a crystal that really has none."], "caution": "The crystal's structure or ground state is in some doubt; see the notes after the results.", "values": {"sites": {"La": {"Vzz_1e21_V_per_m2": 7.69, "asymmetry": 0.0, "isotope": "139La", "quadrupole_coupling_size_MHz": 38.3, "highest_NQR_line_MHz": 8.21}, "Gd": {"Vzz_1e21_V_per_m2": 18.8, "asymmetry": 0.0, "isotope": "155Gd", "quadrupole_coupling_size_MHz": 577, "highest_NQR_line_MHz": 288}, "O": {"Vzz_1e21_V_per_m2": -1.13, "asymmetry": 0.44, "isotope": "17O", "quadrupole_coupling_size_MHz": 0.699, "highest_NQR_line_MHz": 0.202}, "Br1": {"Vzz_1e21_V_per_m2": -5.61, "asymmetry": 0.0, "Vzz_axis": "along c", "isotope": "79Br", "quadrupole_coupling_size_MHz": 41.9, "highest_NQR_line_MHz": 20.9}, "Br2": {"Vzz_1e21_V_per_m2": -2.44, "asymmetry": 0.0, "Vzz_axis": "along c", "isotope": "79Br", "quadrupole_coupling_size_MHz": 18.2, "highest_NQR_line_MHz": 9.12}}}, "structure": {"cell": {"a": 4.017, "c": 7.664}, "sites": [["La", "1a", 0, 0, 0], ["Gd", "1b", 0.5, 0.5, 0.3076], ["O", "2c", 0.5, 0, 0.1641], ["Br", "1a", 0, 0, 0.5103], ["Br", "1b", 0.5, 0.5, 0.8005]], "relaxed_in": "r²SCAN+rVV10", "starting_structure": "a calculated one from the Materials Project"}, "ground_state": {"method": "r²SCAN+rVV10", "program": "dft", "energy_above_hull_meV_per_atom": 18, "magnetic_order": "antiferromagnetic"}, "notes_on_the_results": {"notes": ["By Löwdin's projections, Br1's p orbital along the axis of Vzz holds 1.83 electrons, and the two across it 1.81 each on average; Br2's p orbital along the axis of Vzz holds 1.82 electrons, and the two across it 1.79 each on average. These counts move charge from anions to cations, so they compare only between sites with like neighbours, and to about 0.03 electron. In our tests an imbalance of under 0.2 electron followed the gradient poorly.", "The remaining notes are on the crystal's structure and ground state.", "The crystal's strongest bonds, judged by their lengths, formed layers before its relaxation, and now form a three-dimensional network."]}, "run_times": {"this_property": ["r²SCAN+rVV10 single point with electric field gradients (12 atoms, 150 k-points, spin-polarised): 89 s on 4 vCPUs (Intel Xeon).", "r²SCAN+rVV10 single point (12 atoms, 150 k-points, spin-polarised): 90 s on 4 vCPUs (Intel Xeon).", "Together these used 12 vCPU-minutes."]}}